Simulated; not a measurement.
{"formula": "Ba6RhAs2Cl3", "space_group": "C2/m", "property": "band gap", "method": {"name": "HSE06, without phonons or spin–orbit coupling, but for the values that name the coupling", "program": "dft", "known_error": "In our tests on 13 compounds of Ru, Rh or Os without moments, to which it gave under 2.3 eV, HSE06's gap was always wider than the measured one, by 0.35 eV on average."}, "notes": ["HSE06's band edges were sought on its k-mesh, at points where the ground state's bands lie at or near their edges, and where its own levels pointed to a narrower gap. So a place that symmetry doesn't fix is usually taken from those bands, and is only rough.", "Coordinates of k are in the reciprocal axes of the conventional cell."], "values": {"band_gap_eV": 2.02, "gap_type": "indirect, but nearly direct", "valence_top_at": "zone-boundary point k = (0, 1, 0.5)", "conduction_bottom_at": "near k = (0.47, 0, 0.26)", "least_direct_gap_eV": 2.03, "least_direct_gap_at": "zone-boundary point k = (0.5, 0.5, 0)", "band_gap_with_spin_orbit_eV": 2.0}, "structure": {"cell": {"a": 8.011, "b": 13.876, "c": 7.953, "beta": 109.65}, "sites": [["Ba", "4i", 0.2448, 0, 0.7763], ["Ba", "8j", 0.2356, 0.1602, 0.2261], ["Rh", "2a", 0, 0, 0], ["As", "4g", 0, 0.3333, 0], ["Cl", "2d", 0, 0.5, 0.5], ["Cl", "4h", 0, 0.1675, 0.5]], "relaxed_in": "r²SCAN+rVV10", "starting_structure": "a calculated one from the Alexandria database"}, "ground_state": {"method": "r²SCAN+rVV10", "program": "dft", "energy_above_hull_meV_per_atom": 0, "band_gap_eV": 1.74, "magnetic_order": "none"}, "notes_on_the_results": {"notes": ["The gap with spin–orbit coupling is HSE06's, less the 0.02 eV that the coupling takes from the gap in r²SCAN on this structure."]}, "run_times": {"this_property": ["HSE06 single point with band energies (12 atoms, 3×3×3 k-mesh, bands at 10 k-points): 22 s on 16 vCPUs (AMD EPYC).", "r²SCAN single point, 2 runs (12 atoms): 18 s (96 k-points) and 19 s (3×3×3 k-mesh) on 4 vCPUs (Intel Xeon).", "r²SCAN single point with band energies, 2 runs (12 atoms, 3×3×3 k-mesh): 7 s (bands at 71 k-points) and 12 s (bands at 81 k-points) on 16 vCPUs (AMD EPYC).", "r²SCAN single point with band energies (12 atoms, 3×3×3 k-mesh, bands at 15 k-points): 13 s on 4 vCPUs (Intel Xeon).", "r²SCAN+SOC single point with band energies (12 atoms, 3×3×3 k-mesh, with a search for the band edges over many further k-points): 45 s on 16 vCPUs (Intel Xeon).", "Together these used 26 vCPU-minutes.", "Of these, the runs added for a study of the band edges with spin–orbit coupling (methods run: r²SCAN, r²SCAN+SOC) used 20 vCPU-minutes.", "A calculation may also rest on runs that weren't added for it."]}}